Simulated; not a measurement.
{"formula": "Ga2AsP", "space_group": "I-42d", "property": "point defect", "of": {"defect": "Ho on Ga's site"}, "method": {"name": "r²SCAN supercell at one k-point, searched from several starting structures in PBEsol, corrected for its size, and set against HSE06's band edges, with the 4f electrons of Ho held in the core, as many as Ho³⁺ has", "program": "VASP 6.6.1, with our DFT code for the band edges and the permittivity, and pydefect 0.10.1 for the correction", "known_error": "This sort of defect wasn't checked systematically, but donors' levels deeper than 0.1 eV were 0.4 eV from measured ones on average, and anion vacancies' 0.6 eV; any level at which the 4f shell of Ho gains or loses an electron is missing, and so is any charge that needs one; formation energies were 0.5 eV off for Schottky and Frenkel pairs, nearly all in halides, and a like calculation of neutral oxygen vacancies was 0.8 eV off."}, "notes": ["Charges from +2 to −4 were calculated, in a supercell of 48 atoms whose images lie 10.4 Å apart. There, at one mean-value k-point, away from Γ, VASP relaxed 27 defect structures with PBEsol, and then, with r²SCAN, the best at each charge that the defect held. A relaxation stops, often at its first step in the second functional, once it is predicted to gain under 4 meV more in the first or 8 meV in the second, and that gain is counted. One that runs out of steps may have up to 50 meV left. The size correction (after Kumagai and Oba) uses a static permittivity of 12.3 to 12.4 by axis.", "The 4f electrons of Ho are held in the core, so any band edge, level or trapping that they would bring is left out.", "The remaining notes are on the crystal's structure and ground state.", "The gap in r²SCAN is typically 20 to 30% too narrow, by our tests."], "caution": "Some of these results are doubtful; see the notes after them.", "structure": {"cell": {"a": 5.558, "c": 11.104}, "sites": [["Ga", "8d", 0.2621, 0.25, 0.125], ["As", "4a", 0, 0, 0], ["P", "4b", 0, 0, 0.5]], "relaxed_in": "r²SCAN", "starting_structure": "a calculated one from the Alexandria database"}, "values": {"host_band_gap_eV": 2.05, "stable_charges": [0], "transition_levels": [], "formation_energy_with_fermi_level_at_valence_band_top_eV": {"0": 2.27, "-1": 4.71, "-2": 6.82}, "formation_energy_with_fermi_level_in_mid_gap_eV": 2.27, "growth_for_these_energies": {"favours_the_defect": "most", "chemical_potentials_from_elements_at_0_K_eV": {"Ho": -2.71, "Ga": 0.0}, "in_equilibrium_with": ["solid GaAs from the Materials Project", "solid HoAs from the Materials Project"]}}, "ground_state": {"method": "r²SCAN", "program": "our DFT code", "energy_above_hull_meV_per_atom": 3, "magnetic_order": "none"}, "notes_on_the_results": {"notes": ["Aligned by the mean electrostatic potential, HSE06's valence-band top lies 0.20 eV below r²SCAN's, and its conduction-band bottom 0.22 eV above r²SCAN's, whose gap is 1.63 eV with the supercell's settings. Unless it is said below, a deep level stays put while those edges move, so its depth changes by that edge's shift.", "The defect is neutral at every Fermi level, with no level in the gap. No negative state was found to be stable in the gap (though the crossing (0/−1) lies only 0.38 eV inside the conduction band).", "At a charge of 0, it has 2 P at 2.63 Å and 2 As at 2.70 Å, where Ga had 2 P at 2.37 Å and 2 As at 2.45 Å.", "At a charge of −2 it or the atoms near it can rearrange, but the best such structure that was found misses being stable by 0.45 eV where it comes nearest: it has 2 P at 2.66 Å, 2 As at 2.74 to 2.79 Å and 1 Ga at 2.79 Å, where Ga had 2 P at 2.37 Å and 2 As at 2.45 Å, and lies 0.4 Å off the site, and one Ga atom has moved 1.2 Å towards the defect's site.", "These energies put the crystal 3 meV per atom above its competing phases of other formulas, which is within the functional's error, so it is taken as level with them, which narrows the chemical potentials' range or fixes them.", "With the Fermi level at the valence-band top, the formation energy is 4.24 eV at a charge of +2, 9.67 eV at −3 and 12.30 eV at −4. By these runs those charges are never stable, and in a larger cell the defect may not keep them.", "At a charge of −1, where it isn't stable, the last carriers may be the band's own, which only so small a cell holds near the defect. An electron that might trap itself beside it wasn't sought. Only the nearest neighbours are listed, so longer bonds may be left out.", "The remaining notes are on the crystal's structure and ground state.", "An estimate puts this formula's other structure higher. It rests on a stored DFT result in our DFT code's r²SCAN+rVV10, shifted by a fit to the scale of our DFT code's r²SCAN. Only the shift depends on a structure that a learned potential relaxed."]}, "run_times": {"this_property": ["Our DFT code, r²SCAN single point (8 atoms, 75 k-points): 8 s on 4 vCPUs (Intel Xeon).", "Our DFT code, HSE06 single point with band energies (8 atoms, 75 k-points, bands at 3 k-points): 26 s on 16 vCPUs (AMD EPYC).", "Our DFT code, r²SCAN single point with band energies (8 atoms, 147 k-points, bands at 4 k-points): 10 s on 4 vCPUs (Intel Xeon).", "Our DFT code, r²SCAN DFPT Γ-point phonons, permittivity and Born charges with their ground state (8 atoms, 5×5×5 k-mesh, 8×8×8 k-mesh for the density and further k-points of its own for the field's response): 42 s on 16 vCPUs (AMD EPYC).", "pydefect, finite-size charge corrections, 28 runs: 2 to 5 s each on 4 vCPUs, summing to 80 s.", "Its runs, timed or not, include those on the perfect crystal, and any on an element, but not those behind its hull of competing phases."]}}